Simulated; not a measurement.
{"formula": "Y4Mg", "space_group": "I4/mmm", "property": "optical response and colour of a metal", "method": {"name": "r²SCAN", "program": "dft", "known_error": "In our tests on 21 metals, its reflectance near 633 nm missed the measured one by 4 percentage points in the median, but by 19 to 28 in copper, TiN and AuAl₂, and in an earlier test by 38 in VN."}, "notes": ["The spectrum is that of independent particles, without local fields or spin–orbit coupling. The free electrons' damping isn't calculated, but taken as 0.1 eV. The transitions between bands are smeared by 0.1 eV, and their lifetimes, which would smooth peaks and dips, are left out.", "A reflectance is a flat surface's at normal incidence, and the colour is that of its mirror reflection in daylight. They and ε are means over polarisations. The film is free-standing and has that mean ε, and the sunlight is AM1.5G. The sphere is far smaller than the wavelength, and a value for a range is a mean over photon energy. The dip is the lowest clear local minimum from 390 to 750 nm, and its place is only rough.", "These are the figures of the magnetic order that is given, and can change much with that order. The plasma energy and colour can be far off if the moments are false.", "The lowest plasmon is taken as the first energy at which ε₁ rises through zero with an ε₂ under 2, or under 5 if that zero is sharp. The strongest peak of energy loss can lie far higher. Over 8 eV ε₁ often grazes zero, so the plasmon can be many eV wide, and another zero could have counted. Its energy hasn't been tested against measurement.", "The remaining notes are on the crystal's structure and ground state.", "r²SCAN can give a metal moments that are too large, or that the real one lacks, and can choose the wrong order."], "caution": "The crystal's structure or ground state is in some doubt; see the notes after the results.", "values": {"unscreened_plasma_energy_of_free_electrons_eV": 2.76, "least_unscreened_plasma_energy_over_polarisations_eV": 1.38, "polarisation_of_plasmon_and_onset": "across c", "lowest_plasmon_eV": 11.92, "interband_onset_eV": null, "reflectance_percent": {"450 nm": 54, "550 nm": 51, "633 nm": 47, "650 nm": 46}, "permittivity_at_633_nm": {"ε1": 2.1, "ε2": 15}, "dip_in_reflectance": {"wavelength_nm": 660, "reflectance_percent": 46}, "interband_ε2": {"0.5 eV": 36, "0.75 eV": 31, "1 eV": 25, "1.25 eV": 28, "1.5 eV": 19, "2 eV": 16, "3 eV": 8.9, "5 eV": 3.5}, "colour_CIELAB": {"L*": 77, "a*": -2, "b*": -3, "C*": 4}, "sunlight_absorbed_by_an_opaque_piece_percent": 45, "daylight_through_a_10_nm_film_percent": 28, "width_of_hyperbolic_range_eV": 0.0, "absorption_of_a_small_sphere_in_water_um2_per_um3": {"400 to 700 nm": 20, "700 to 1350 nm": 7.0}, "mean_interband_ε2_from_800_to_2500_nm": 27}, "structure": {"cell": {"a": 3.747, "c": 22.206}, "sites": [["Y", "4e", 0, 0, 0.1972], ["Y", "4e", 0, 0, 0.4095], ["Mg", "2a", 0, 0, 0]], "relaxed_in": "r²SCAN", "starting_structure": "a calculated one from the Alexandria database"}, "ground_state": {"method": "r²SCAN", "program": "dft", "energy_above_hull_meV_per_atom": 27, "magnetic_order": "ferromagnetic", "kind_of_order_is_decided_in_this_method": false}, "notes_on_the_results": {"notes": ["The free electrons' plasma energy is 2.76 eV (3.2 across c and 1.4 along c). The plasmon is given for light polarised across c, where the crystal conducts best. That polarisation's ε₁ first rises through zero at 0.94 eV, but with an ε₂ of 24 that is too damped to count as a plasmon. The lowest zero that is sharp, or has little loss, is the plasmon at 11.92 eV.", "For light polarised across c, the ε₂ of the transitions between bands is already over 1 at 0.3 eV, the lowest energy that is looked at, so no onset is given. A clear window, in which it stays under 1 just above the plasmon, is looked for only where the plasmon lies under 5 eV.", "Between 0.5 and 5 eV, a small sphere of it in water absorbs with its most prominent peak at 4.56 eV, where its cross-section for each volume is 129 μm² per μm³ and ε is −2.5 + 3.2i for the polarisation that absorbs most. The sphere's plasmon needs ε₁ near −3.5 and a small ε₂.", "From 0.3 eV, the lowest energy that is looked at, to 0.94 eV, ε₁ is negative for one polarisation and positive for another, and that is the widest of several such stretches. But to count as hyperbolic it has to be larger in size than ε₂ in both, and no such range is 0.05 eV wide. Within that stretch it comes nearest at 0.48 eV, where ε is −44 + 43i across c and 24 + 45i along c.", "The remaining notes are on the crystal's structure and ground state.", "The magnetic order is undecided, since the lowest states are too close to rank with confidence."]}, "run_times": {"this_property": ["r²SCAN single point with independent-particle optics (5 atoms, 800 k-points, 400-point k-mesh for the optics, 93 bands, k·p interpolation between the k-points, spin-polarised): 1.9 min on 4 vCPUs (AMD EPYC)."]}}